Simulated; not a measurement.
{"formula": "Na2La2Ti3O10", "space_group": "I4/mmm", "property": "dielectric response", "method": {"name": "r²SCAN perturbation theory, at 0 K", "program": "dft", "known_error": "In our tests against measurements, in r²SCAN, electronic permittivities under 5, in transition metals' compounds, were typically 10% off (4 crystals), and static ones over 40 were from 6 to 130% too high, the largest worst (8, mostly measured at room temperature)."}, "notes": ["The indices and the reflectance, at normal incidence, hold well below the gap and above the vibrations, and the polarisability is by Clausius and Mossotti's relation. A single permittivity is a mean over directions, and the single index and the reflectance follow from the mean electronic permittivity. The principal indices are listed lowest first, and the birefringence is their spread.", "Tensors have x along a and y in the plane of a and b, and a Born tensor is that of the atom at its site's listed position, with a row for each direction of the field. An element's sites are numbered in the structure's order.", "The listed frequencies are harmonic, at Γ and transverse, with each degenerate set given once. Stability away from Γ wasn't calculated.", "The remaining notes are on the crystal's structure and ground state.", "The gap in r²SCAN is typically 20 to 30% too narrow, by our tests."], "structure": {"cell": {"a": 3.843, "c": 28.59}, "sites": [["Na", "4e", 0, 0, 0.2886], ["La", "4e", 0, 0, 0.4246], ["Ti", "2a", 0, 0, 0], ["Ti", "4e", 0, 0, 0.1485], ["O", "4c", 0, 0.5, 0], ["O", "4e", 0, 0, 0.0674], ["O", "4e", 0, 0, 0.2092], ["O", "8g", 0, 0.5, 0.134]], "relaxed_in": "r²SCAN", "starting_structure": "a measured one from the Crystallography Open Database"}, "values": {"static_permittivity": 124, "electronic_permittivity": 4.64, "ionic_permittivity": 119, "refractive_index": 2.15, "principal_refractive_indices": [2.044, 2.208, 2.208], "birefringence": 0.164, "reflectance_below_the_gap": 0.134, "electronic_polarisability_Å3_per_formula_unit": 27.6, "static_permittivity_tensor": [[179, 0, 0], [0, 179, 0], [0, 0, 14.3]], "electronic_permittivity_tensor": [[4.87, 0, 0], [0, 4.87, 0], [0, 0, 4.18]], "born_charges_e": [{"site": "Na", "mean": 1.27, "tensor": [[1.09, 0, 0], [0, 1.09, 0], [0, 0, 1.63]]}, {"site": "La", "mean": 3.99, "tensor": [[4.39, 0, 0], [0, 4.39, 0], [0, 0, 3.2]]}, {"site": "Ti1", "mean": 5.98, "tensor": [[6.75, 0, 0], [0, 6.75, 0], [0, 0, 4.43]]}, {"site": "Ti2", "mean": 5.08, "tensor": [[5.38, 0, 0], [0, 5.38, 0], [0, 0, 4.46]]}, {"site": "O1", "mean": -3.02, "tensor": [[-2.14, 0, 0], [0, -5.42, 0], [0, 0, -1.51]]}, {"site": "O2", "mean": -2.71, "tensor": [[-2.54, 0, 0], [0, -2.54, 0], [0, 0, -3.05]]}, {"site": "O3", "mean": -2.08, "tensor": [[-1.19, 0, 0], [0, -1.19, 0], [0, 0, -3.86]]}, {"site": "O4", "mean": -2.76, "tensor": [[-2.23, 0, 0], [0, -4.5, 0], [0, 0, -1.55]]}], "infrared_active_frequencies_cm-1": [51, 62, 126, 150, 183, 190, 210, 232, 233, 283, 448, 482, 568, 604, 605, 862], "permittivity_that_each_adds": [12.1, 89.9, 1.21, 1.46, 3.76, 0.28, 1.93, 2.12, 0.53, 3.95, 0.35, 0.22, 0.37, 0.41, 0.6, 0.12], "other_optical_frequencies_cm-1": [59, 86, 115, 137, 206, 216, 229, 242, 281, 297, 300, 303, 510, 570, 664, 914], "highest_polar_longitudinal_frequency_cm-1": 922}, "measured": ["Measured: highest zone-centre phonon 902 cm⁻¹ (powder, Raman spectroscopy)."], "ground_state": {"method": "r²SCAN", "program": "dft", "energy_above_hull_meV_per_atom": 6, "magnetic_order": "none"}, "notes_on_the_results": {"notes": ["Of the 119 that the ions add to the mean permittivity, 89.9 comes from the vibration at 62 cm⁻¹ (kinetic energy 67% O and 31% La) and 12.1 from that at 51 cm⁻¹ (90% Na). The polar vibrations' mean frequency, weighted by what each adds and taken over inverse squares, is 64 cm⁻¹.", "The lowest optical vibration's kinetic energy is 90% Na, and the highest one's 75% O and 25% Ti.", "The structure's symmetry forbids piezoelectricity."]}, "run_times": {"this_property": ["r²SCAN DFPT Γ-point phonons, permittivity and Born charges with their ground state (17 atoms, 81 k-points, further k-points of its own for the field's response): 34 s on 16 vCPUs (AMD EPYC)."]}}